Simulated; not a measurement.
{"formula": "WS2", "space_group": "R3m", "property": "point defect", "of": {"defect": "interstitial W"}, "method": {"name": "DD-RSH-CAM supercell at one k-point, with the atoms held where r²SCAN+rVV10 left them after a search in PBEsol, and corrected for its size", "program": "VASP 6.6.1, with our DFT code for the band gap and the permittivities, and pydefect 0.10.1 for the correction", "known_error": "This sort of defect wasn't checked systematically, but donors' levels deeper than 0.1 eV were 0.4 eV from measured ones on average, and anion vacancies' 0.2 eV."}, "notes": ["Charges from +4 to 0 were calculated, in a supercell of 48 atoms whose images lie 9.6 Å apart. There, at one mean-value k-point, away from Γ, VASP relaxed 16 defect structures with PBEsol, and then, with r²SCAN+rVV10, the best at each charge that the defect held. A relaxation stops, often at its first step in the second functional, once it is predicted to gain under 4 meV more in the first or 8 meV in the second, and that gain is counted. One that runs out of steps may have up to 50 meV left. The size correction (after Kumagai and Oba) uses a static permittivity of 5.5 to 13.4 by axis.", "Each charge's spin was chosen in PBEsol, at a k-point that splits degenerate levels, so a higher one may be the true one. Only its likeliest places were calculated, so a lower one may have been missed. Only the nearest neighbours are listed, so longer bonds may be left out.", "The remaining notes are on the crystal's structure and ground state.", "The gap in r²SCAN+rVV10 is typically 20 to 30% too narrow, by our tests.", "With spin–orbit coupling a gap in r²SCAN+rVV10 is usually too narrow, so it needn't be nearer the real one than the gap without."], "caution": "Some of these results are doubtful; see the notes after them.", "structure": {"cell": {"a": 3.172, "c": 18.714}, "sites": [["W", "3a", 0, 0, 0], ["S", "3a", 0, 0, 0.2499], ["S", "3a", 0, 0, 0.4168]], "relaxed_in": "r²SCAN+rVV10", "starting_structure": "a measured one from the Crystallography Open Database"}, "values": {"host_band_gap_eV": 1.63, "stable_charges": [2, 1, 0], "further_charges_may_be_stable": true, "transition_levels": [{"charges": "+2/+1", "above_valence_band_eV": 0.49, "below_conduction_band_eV": 1.15}, {"charges": "+1/0", "above_valence_band_eV": 1.08, "below_conduction_band_eV": 0.55}]}, "ground_state": {"method": "r²SCAN+rVV10", "program": "our DFT code", "energy_above_hull_meV_per_atom": 0, "magnetic_order": "none"}, "notes_on_the_results": {"notes": ["VASP then ran DD-RSH-CAM on four of the defect's structures and on the perfect cell, with the atoms held. Those are the states that were stable in r²SCAN or might become so, and the hybrid hasn't tested any other charge. The valence-band top is the perfect cell's highest level, moved by r²SCAN's step from its k-point to the true top, and the gap of 1.6 eV is DD-RSH-CAM's by our DFT code. These values leave out spin–orbit coupling, which narrows the ground state's gap by 0.13 eV. DD-RSH-CAM's share of exact exchange falls from 100% at short range to 9% at long range, which is the inverse of the crystal's electronic permittivity, and is half way between at 0.3 Å. Where a band edge is made of d levels whose shell isn't full, DD-RSH-CAM's gap can be far too wide: by 1 to 3 eV in the monoxides from MnO to NiO (Liu et al., 2020, J. Phys.: Condens. Matter 32, 015502). In our tests it is 0.7 eV too wide in TiO₂, whose shell is empty, and in LiCoO₂, whose cobalt has no moment, it is 6.5 eV where HSE06 gives 4.2.", "As the Fermi level rises through the gap, the defect's charge goes from +2 to +1, then 0. (+2/+1) lies 0.49 eV above the valence-band top and 1.15 eV below the conduction-band bottom. (+1/0) lies 1.08 eV above the valence-band top and 0.55 eV below the conduction-band bottom. No negative state was found to be stable in the gap.", "Counting from the valence-band top, the study from r²SCAN+rVV10's energies, in HSE06's gap of 1.6 eV, has (+2/+1) at 0.34 eV; (+1/0) at 0.89 eV. That puts (+2/+1) 1.27 eV and (+1/0) 0.72 eV below HSE06's conduction-band bottom.", "At a charge of +2, it has 6 S at 2.33 to 2.50 Å. At a charge of +1, with one unpaired electron and 56% of the atoms' spin on one W, it has 6 S at 2.33 to 2.50 Å. At a charge of 0, it has 6 S at 2.32 to 2.51 Å.", "Where W has a partly filled d or f shell, its levels are less sure, since its structures and spins are r²SCAN's, and a hybrid too can misplace such a shell. No run was made at a negative charge, since the search stops where PBEsol shows no level of the defect's own for more electrons, so such a state isn't ruled out."]}, "run_times": {"this_property": ["Our DFT code, r²SCAN DFPT permittivity and Born charges with their ground state (3 atoms, 338 k-points, further k-points of its own for the field's response): 15 s on 4 vCPUs (AMD EPYC).", "Our DFT code, RPA@r²SCAN dielectric matrix at one q-point with its ground state (3 atoms, 16 k-points, 488 empty bands, 150 eV screening cutoff): 4 s on 4 vCPUs (AMD EPYC).", "Our DFT code, DD-RSH-CAM single point (3 atoms, 432 k-points): 16 s on 16 vCPUs (Intel Xeon).", "Our DFT code, DD-RSH-CAM's screened stand-in single point with band energies (3 atoms, 432 k-points, bands at 2 k-points): 18 s on 16 vCPUs (AMD EPYC).", "Our DFT code, r²SCAN single point, 2 runs (3 atoms): 2 s (196 k-points) and 3 s (722 k-points) on 4 vCPUs (AMD EPYC).", "Our DFT code, r²SCAN single point with band energies, 3 runs (3 atoms): from 3 s (196 k-points, bands at 37 k-points) to 4 s (196 k-points, bands at 151 k-points) on 4 vCPUs (AMD EPYC), summing to 10 s.", "Our DFT code, HSE06 single point with band energies (3 atoms, 432 k-points, bands at 2 k-points): 15 s on 16 vCPUs (AMD EPYC).", "Our DFT code, r²SCAN DFPT Γ-point phonons, permittivity and Born charges with their ground state (3 atoms, 338 k-points, further k-points of its own for the field's response): 11 s on 4 vCPUs (AMD EPYC).", "pydefect, finite-size charge corrections, 18 runs: 2 s each on 4 vCPUs (AMD EPYC), summing to 36 s.", "Its runs, timed or not, include those on the perfect crystal, and the semilocal search for the defect's structures."]}}